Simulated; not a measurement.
{"formula": "Sr2ZnGe2O7", "space_group": "P-42_1m", "property": "band gap", "method": {"name": "HSE06, without phonons or spin–orbit coupling, but for the values that name the coupling", "program": "dft"}, "values": {"band_gap_eV": 5.03, "gap_type": "direct", "valence_top_at": "Γ", "conduction_bottom_at": "Γ", "least_direct_gap_eV": 5.03, "band_gap_with_spin_orbit_eV": 5.03}, "measured": ["Measured: band gap 4.31 eV (powder, 295 K, diffuse reflectance)."], "structure": {"cell": {"a": 8.153, "c": 5.33}, "sites": [["Sr", "4e", 0.1651, 0.6651, 0.4932], ["Zn", "2a", 0, 0, 0], ["Ge", "4e", 0.3569, 0.8569, 0.0474], ["O", "2c", 0, 0.5, 0.8198], ["O", "4e", 0.3616, 0.8616, 0.7245], ["O", "8f", 0.082, 0.1787, 0.7932]], "relaxed_in": "r²SCAN", "starting_structure": "a measured one from the Crystallography Open Database"}, "ground_state": {"method": "r²SCAN", "program": "dft", "energy_above_hull_meV_per_atom": 0, "band_gap_eV": 3.77, "magnetic_order": "none"}, "notes_on_the_results": {"notes": ["Spin–orbit coupling doesn't change the gap in r²SCAN on this structure, and so is taken not to change HSE06's."], "on_the_method": {"known_error": "In our tests on crystals other than halides to which it gave 4 to 6 eV, HSE06 missed 14 measured band gaps by 0.4 eV on average, nearly always too narrow, and 28 edges of absorption by as much, either way."}}, "run_times": {"this_property": ["HSE06 single point (24 atoms, 16 k-points): 34 s on 16 vCPUs (AMD EPYC).", "r²SCAN+SOC single point with band energies (24 atoms, 24 k-points, with a search for the band edges): 9.1 min on 16 vCPUs (AMD EPYC).", "Together these used 2.6 vCPU-hours.", "Of these, the runs added for a study of the band edges with spin–orbit coupling used 2.4 vCPU-hours."]}}